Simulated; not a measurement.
{"material": "amorphous SiO₂/largely crystalline HfO₂ with an oxide layer of 75% V and 25% Sc", "family": "dipole layers between amorphous silica and largely crystalline hafnia", "design": {"dopant": "V", "codopant": "Sc", "share": 25}, "added_cations_1e14_per_cm2": {"Sc": 1.81, "V": 5.44}, "method": "Learned potentials made this structure. NEP89 quenched the two films, and PET-MAD relaxed them, and then, with every mass set to 25 u, melted the middle of the stack at 5000 K, held it at 3200 K for 4.5 ps, cooled it to 1400 K in 9 ps and then to 100 K, and relaxed it. r²SCAN at 500 eV (PAW, Γ point, dipole correction) then relaxed it for up to 12 steps, towards 0.12 eV/Å. Atoms tagged 0 stayed where the potentials put them, and those tagged 2 moved as one body. The undoped stacks' and crystalline oxides' values were calculated beforehand in the DFT code, with the same PAW files. A threshold shift is the vacuum step of a blank, which is the same stack with a layer of HfO₂, less this stack's.", "check_against_measurements": "This method missed its check: for six elements, differences between mean shifts were 0.32 V off, where 0.25 was allowed and predicting no change gives 0.44. That supports a large change's direction, and not its size. The other quantities are unchecked. Measured with Sc alone, in other stacks: −0.05 V for a whole film of its oxide, with fixed charge taken out (Adachi et al., ECS Transactions 11(4), 157, 2007). No measured shift was compared for V.", "limits": "There is no silicon channel, gate metal or fixed charge, and the layer was put at the interface by hand. The potentials have no explicit long-range electrostatics. PET-MAD's energies favour large dipoles more than r²SCAN's do, so it probably exaggerates differences between layers. The slab's free faces can set its gap. The melt's height is fixed by an assumed volume for each oxide, which the added thickness mostly repeats.", "note": "This is one small glass. Its step scatters from glass to glass by 0.6 to 1.2 V, depending on the layer, so only the mean of many is a prediction. A state's shares are as the DFT code divides it among the atoms, and another division would give other shares.", "zero_of_the_shifts": "The blank only adds HfO₂ to HfO₂, which should shift nothing, yet its vacuum step lies 0.26 ± 0.05 V from that of the stack with no layer, for an unknown cause. So the zero of these shifts is unsure by about that much, and those from the blank were mostly more negative than the measured ones. This layer's mean shift is negative from the blank and positive from the stack with no layer, so the calculation doesn't show which way it moves a threshold.", "threshold_shift_of_all_cells_V": {"mean": -0.127, "standard_error": 0.072, "cells": 121, "mean_from_the_stack_with_no_layer": 0.141}, "r2SCAN": {"vacuum_step_hafnia_less_silica_eV": -1.115, "slab_gap_eV": 1.724, "highest_filled_state_shares": {"Si": 0.0, "O": 0.95, "Hf": 0.04, "Sc": 0.0, "V": 0.0}, "lowest_empty_state_shares": {"Si": 0.0, "O": 0.24, "Hf": 0.03, "Sc": 0.01, "V": 0.72}, "threshold_shift_V": -0.86, "largest_force_left_eV_per_angstrom": 0.115, "dopants": {"Sc": {"effective_coordination_number": 4.69, "oxygen_bond_angstrom": 2.055, "share_of_its_oxygens_on_Si": 0.1, "share_of_its_oxygens_on_Hf": 0.3}, "V": {"effective_coordination_number": 3.78, "oxygen_bond_angstrom": 1.732, "share_of_its_oxygens_on_Si": 0.04, "share_of_its_oxygens_on_Hf": 0.65}}, "Si_O_Si_bridges": 47, "oxygens_on_one_Si": 2, "O_O_bonds": 0}, "structure_from_the_learned_potentials": {"cell_angstrom": [10.5, 10.5, 30.0], "elements": "Si Si O O O Si O Si Si O O Si O O Si O O O O O O Si O O Si Si Si Si O O O Si O O O O Si O Si O O O O O Si O O O Si O O Si O Si O O Si O O O Si O Si O O O O O Si O Si O O O O Hf O Hf O Hf O O Hf O Hf Hf O O Hf O O O Hf O Hf O Hf O O O Hf O Hf O Hf Hf O Hf O O O O O O O O O O O O Hf O O O O Hf Hf O O Hf O O O Hf Hf Hf O Hf O O Hf O O O O Sc O O O V O O V V O V O O V O O O O O Sc V O O O O", "tags": "01101100010001111011011010111101100111011111110010010011101000001100010021211111222212222112121221111122111221211121212122121212122221222111221111111111111111111111111111", "positions_angstrom": [[5.265, 9.789, 6.372], [7.544, 5.776, 9.38], [1.411, 5.973, 13.681], [4.364, 3.748, 6.777], [8.659, 5.384, 10.504], [1.843, 4.409, 13.853], [2.082, 4.79, 7.428], [4.171, 7.804, 8.386], [0.012, 1.104, 7.099], [3.759, 9.685, 12.064], [4.382, 6.175, 8.105], [0.307, 8.926, 6.108], [2.952, 1.602, 7.582], [0.119, 9.642, 14.251], [9.186, 8.403, 11.517], [8.175, 3.554, 13.381], [6.834, 5.568, 12.507], [5.263, 8.869, 7.75], [9.966, 3.334, 11.418], [9.599, 9.93, 11.8], [6.665, 4.502, 8.898], [3.799, 8.17, 11.52], [1.793, 2.93, 9.321], [0.81, 10.486, 6.211], [10.491, 0.126, 12.948], [8.231, 9.89, 6.344], [1.091, 6.644, 12.244], [6.533, 6.971, 11.774], [2.723, 4.057, 12.526], [9.691, 1.463, 13.294], [0.596, 0.721, 8.597], [6.853, 3.946, 12.506], [0.404, 3.64, 13.877], [3.448, 6.298, 5.736], [4.139, 8.991, 5.446], [7.69, 8.074, 12.045], [2.925, 0.503, 11.69], [6.898, 3.147, 11.057], [2.056, 1.378, 8.915], [2.373, 7.519, 11.848], [9.337, 8.19, 9.926], [3.847, 4.514, 18.999], [6.512, 6.756, 10.158], [5.394, 3.546, 13.134], [10.104, 4.655, 10.486], [3.825, 1.755, 12.108], [1.498, 8.148, 5.316], [10.365, 4.466, 8.904], [9.69, 3.029, 12.998], [6.758, 9.815, 5.686], [2.825, 8.132, 7.527], [5.844, 3.45, 9.822], [8.307, 6.558, 8.197], [2.994, 7.885, 5.92], [3.991, 8.127, 9.926], [2.74, 0.523, 10.077], [4.101, 3.343, 12.137], [8.932, 0.849, 6.736], [10.24, 7.506, 12.35], [9.318, 9.075, 5.418], [3.603, 5.219, 6.997], [0.397, 2.699, 6.989], [4.455, 2.186, 7.384], [5.073, 0.924, 6.547], [4.528, 3.934, 10.664], [0.798, 5.559, 11.078], [5.297, 2.321, 8.783], [10.45, 8.149, 7.526], [1.056, 3.74, 8.097], [5.063, 7.46, 12.227], [9.045, 8.014, 8.355], [8.076, 9.159, 7.778], [2.072, 5.665, 24.624], [9.089, 7.046, 20.77], [9.067, 5.664, 24.62], [8.954, 8.513, 19.31], [7.26, 7.368, 19.007], [3.761, 5.838, 20.508], [8.444, 2.816, 17.035], [7.24, 0.72, 20.65], [9.06, 2.855, 24.68], [2.066, 0.414, 24.63], [0.318, 1.706, 24.258], [0.322, 0.452, 22.674], [9.011, 3.238, 19.32], [9.074, 9.544, 23.16], [9.072, 0.416, 24.632], [0.317, 3.179, 22.872], [3.819, 6.954, 24.256], [0.118, 4.308, 19.067], [3.275, 8.184, 15.411], [5.569, 8.104, 24.683], [7.318, 5.961, 20.562], [5.565, 0.414, 24.616], [8.005, 0.785, 17.339], [7.327, 0.447, 22.674], [2.07, 4.292, 23.152], [8.956, 4.532, 21.003], [2.054, 4.826, 21.07], [1.918, 1.864, 20.959], [3.418, 4.349, 16.931], [5.719, 9.768, 21.057], [9.064, 4.29, 23.154], [7.305, 5.701, 22.674], [0.257, 5.708, 20.461], [5.595, 8.498, 19.466], [9.139, 1.857, 20.834], [5.562, 4.294, 23.156], [2.072, 2.856, 24.681], [0.184, 7.875, 16.012], [2.069, 8.107, 24.682], [0.809, 0.592, 16.288], [10.002, 1.453, 18.568], [7.274, 9.966, 19.005], [7.324, 8.425, 22.871], [1.965, 2.905, 17.344], [5.564, 5.662, 24.634], [9.001, 9.817, 20.949], [3.807, 0.445, 22.669], [3.426, 0.278, 16.33], [5.57, 9.536, 23.153], [5.562, 2.854, 24.681], [5.585, 4.547, 20.912], [3.82, 8.421, 22.863], [5.152, 8.834, 17.291], [3.814, 1.705, 24.25], [3.612, 0.932, 20.547], [3.816, 3.169, 22.855], [7.241, 2.0, 19.031], [7.318, 6.954, 24.258], [0.322, 8.425, 22.861], [0.324, 5.702, 22.669], [7.312, 3.174, 22.861], [0.348, 0.693, 20.548], [0.322, 6.958, 24.252], [2.071, 9.542, 23.154], [3.823, 5.698, 22.672], [5.56, 3.312, 19.21], [5.544, 7.032, 20.86], [7.37, 4.592, 18.892], [7.315, 1.708, 24.252], [9.074, 8.104, 24.684], [0.464, 9.231, 19.446], [5.437, 1.877, 20.788], [4.375, 6.175, 16.668], [7.45, 4.409, 16.781], [1.498, 0.483, 12.453], [2.278, 9.753, 20.994], [2.829, 4.099, 15.062], [1.094, 1.513, 17.648], [2.222, 8.551, 17.635], [1.903, 0.634, 18.832], [0.097, 6.383, 16.95], [3.829, 7.735, 16.944], [8.125, 8.14, 14.998], [9.156, 9.207, 15.522], [3.881, 7.362, 19.008], [10.235, 6.909, 18.571], [4.559, 0.309, 17.492], [1.63, 5.664, 16.962], [1.857, 7.213, 20.31], [6.046, 0.761, 16.809], [9.217, 5.518, 16.45], [4.287, 1.756, 18.556], [1.669, 9.328, 15.735], [2.131, 8.7, 19.473], [9.058, 9.408, 17.368], [3.982, 9.888, 19.153], [8.371, 0.245, 15.418], [5.478, 3.786, 17.085]]}, "structure_after_r2SCAN": {"cell_angstrom": [10.5, 10.5, 30.0], "elements": "Si Si O O O Si O Si Si O O Si O O Si O O O O O O Si O O Si Si Si Si O O O Si O O O O Si O Si O O O O O Si O O O Si O O Si O Si O O Si O O O Si O Si O O O O O Si O Si O O O O Hf O Hf O Hf O O Hf O Hf Hf O O Hf O O O Hf O Hf O Hf O O O Hf O Hf O Hf Hf O Hf O O O O O O O O O O O O Hf O O O O Hf Hf O O Hf O O O Hf Hf Hf O Hf O O Hf O O O O Sc O O O V O O V V O V O O V O O O O O Sc V O O O O", "tags": "01101100010001111011011010111101100111011111110010010011101000001100010021211111222212222112121221111122111221211121212122121212122221222111221111111111111111111111111111", "positions_angstrom": [[5.265, 9.789, 6.372], [7.533, 5.784, 9.376], [1.399, 6.127, 13.657], [4.364, 3.748, 6.777], [8.648, 5.41, 10.504], [1.828, 4.581, 13.901], [2.082, 4.79, 7.428], [4.171, 7.804, 8.386], [0.012, 1.104, 7.099], [3.807, 9.747, 12.047], [4.382, 6.175, 8.105], [0.307, 8.926, 6.108], [2.952, 1.602, 7.582], [-0.159, 9.828, 14.397], [9.125, 8.455, 11.518], [8.201, 3.635, 13.321], [6.752, 5.555, 12.442], [5.263, 8.869, 7.75], [10.035, 3.409, 11.408], [9.452, 9.994, 11.862], [6.665, 4.502, 8.898], [3.793, 8.232, 11.506], [1.797, 2.932, 9.313], [0.81, 10.486, 6.211], [10.388, 0.163, 12.993], [8.231, 9.89, 6.344], [1.07, 6.763, 12.214], [6.485, 6.978, 11.741], [2.801, 4.212, 12.647], [9.742, 1.585, 13.282], [0.596, 0.721, 8.597], [6.848, 3.938, 12.484], [0.399, 3.792, 13.878], [3.448, 6.298, 5.736], [4.139, 8.991, 5.446], [7.647, 8.06, 12.042], [2.857, 0.502, 11.733], [6.897, 3.132, 11.04], [2.056, 1.378, 8.915], [2.336, 7.646, 11.799], [9.307, 8.237, 9.93], [3.427, 4.807, 19.208], [6.488, 6.775, 10.124], [5.415, 3.487, 13.136], [10.113, 4.724, 10.473], [3.635, 1.817, 12.206], [1.498, 8.148, 5.316], [10.365, 4.466, 8.904], [9.723, 3.141, 12.982], [6.758, 9.815, 5.686], [2.825, 8.132, 7.527], [5.836, 3.448, 9.825], [8.307, 6.558, 8.197], [2.994, 7.885, 5.92], [3.998, 8.158, 9.916], [2.699, 0.551, 10.118], [4.081, 3.366, 12.185], [8.932, 0.849, 6.736], [10.219, 7.614, 12.353], [9.318, 9.075, 5.418], [3.603, 5.219, 6.997], [0.397, 2.699, 6.989], [4.455, 2.186, 7.384], [5.073, 0.924, 6.547], [4.514, 3.9, 10.686], [0.779, 5.676, 11.048], [5.297, 2.321, 8.783], [10.45, 8.149, 7.526], [1.056, 3.74, 8.097], [5.026, 7.472, 12.213], [9.045, 8.014, 8.355], [8.076, 9.159, 7.778], [1.623, 5.956, 24.819], [8.658, 7.348, 20.96], [8.619, 5.956, 24.815], [8.529, 8.806, 19.487], [6.831, 7.668, 19.214], [3.33, 6.124, 20.712], [8.014, 3.126, 17.257], [6.799, 1.012, 20.843], [8.612, 3.146, 24.875], [1.618, 0.705, 24.825], [-0.13, 1.997, 24.453], [-0.126, 0.744, 22.869], [8.574, 3.531, 19.524], [8.625, 9.835, 23.355], [8.624, 0.707, 24.827], [-0.131, 3.47, 23.067], [3.371, 7.245, 24.451], [-0.327, 4.598, 19.257], [2.892, 8.442, 15.617], [5.12, 8.395, 24.878], [6.886, 6.262, 20.765], [5.116, 0.705, 24.811], [7.574, 1.085, 17.507], [6.879, 0.738, 22.869], [1.622, 4.583, 23.348], [8.515, 4.827, 21.2], [1.614, 5.135, 21.252], [1.456, 2.159, 21.182], [3.03, 4.621, 17.138], [5.286, 10.058, 21.251], [8.616, 4.581, 23.349], [6.857, 5.992, 22.869], [-0.187, 5.995, 20.65], [5.17, 8.796, 19.672], [8.695, 2.149, 21.038], [5.114, 4.585, 23.352], [1.623, 3.148, 24.876], [-0.215, 8.181, 16.24], [1.621, 8.398, 24.877], [0.367, 0.826, 16.52], [9.573, 1.75, 18.763], [6.85, 10.269, 19.193], [6.875, 8.716, 23.066], [1.504, 3.212, 17.472], [5.116, 5.953, 24.83], [8.565, 10.106, 21.137], [3.359, 0.736, 22.864], [2.997, 0.557, 16.509], [5.122, 9.827, 23.348], [5.113, 3.146, 24.876], [5.153, 4.844, 21.118], [3.372, 8.712, 23.058], [4.744, 9.115, 17.492], [3.366, 1.996, 24.445], [3.148, 1.244, 20.735], [3.368, 3.46, 23.05], [6.803, 2.3, 19.238], [6.87, 7.245, 24.453], [-0.126, 8.716, 23.056], [-0.125, 5.993, 22.864], [6.863, 3.466, 23.056], [-0.11, 0.986, 20.745], [-0.126, 7.249, 24.447], [1.622, 9.834, 23.35], [3.375, 5.989, 22.867], [5.138, 3.609, 19.42], [5.113, 7.33, 21.06], [6.936, 4.897, 19.102], [6.866, 1.999, 24.447], [8.626, 8.395, 24.879], [0.031, 9.565, 19.596], [4.979, 2.169, 20.969], [3.981, 6.463, 16.95], [7.028, 4.729, 17.024], [1.436, 0.318, 12.5], [1.863, 10.036, 21.175], [2.68, 4.342, 15.223], [0.658, 1.817, 17.838], [1.81, 8.85, 17.838], [1.495, 0.987, 19.036], [-0.303, 6.676, 17.142], [3.422, 8.026, 17.169], [7.774, 8.536, 15.1], [8.819, 9.556, 15.688], [3.419, 7.69, 19.254], [9.828, 7.2, 18.766], [4.127, 0.62, 17.68], [1.237, 5.949, 17.119], [1.389, 7.524, 20.514], [5.626, 1.026, 16.983], [8.824, 5.804, 16.649], [3.839, 2.088, 18.694], [1.312, 9.616, 15.935], [1.692, 8.992, 19.671], [8.596, 9.686, 17.53], [3.574, 10.219, 19.327], [8.085, 0.627, 15.597], [5.084, 4.079, 17.299]]}, "run_times": ["melt and quench of 2 cells with the learned potential PET-MAD, 64 runs (170 atoms): 3,135 to 6,532 s each on 4 vCPUs (AMD EPYC).", "r²SCAN relaxation, 127 runs (170 atoms): 95 to 1,466 s each on 16 vCPUs (AMD EPYC, Intel Xeon).", "HSE06 single point, 4 runs (170 atoms): 606 to 835 s each on 16 vCPUs (AMD EPYC)."]}